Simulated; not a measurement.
{"formula": "LaPdZn2Al", "space_group": "Imm2", "property": "electric field gradients and quadrupole couplings", "method": {"name": "r²SCAN", "program": "our DFT code", "known_error": "In our tests on 74 crystals, 83 quadrupole couplings of various elements lay typically 10% from the measured ones, and within 25% four times in five, though small ones can be far off."}, "notes": ["The gradients are for atoms at rest. Vzz is the tensor's principal value of largest size. A coupling is the size of eQVzz/h, for the isotope's tabulated quadrupole moment Q (Stone, IAEA, INDC(NDS)-0833, 2021). A site's number counts its element's sites in the structure's order.", "The gradient at Pd is what is left of large parts that cancel. In our repeats of gradients over 0.3 × 10²¹ V/m² that passed our other checks, our DFT code's and VASP's sizes differed by over a quarter at 3 of 36 sites of Pd and 12 of 55 of Pt."], "caution": "Some of these results are doubtful; see the notes after them.", "structure": {"cell": {"a": 4.152, "b": 4.306, "c": 11.019}, "sites": [["La", "2a", 0, 0, 0], ["Pd", "2a", 0, 0, 0.378], ["Zn", "2a", 0, 0, 0.6119], ["Zn", "2b", 0, 0.5, 0.2466], ["Al", "2b", 0, 0.5, 0.7492]], "relaxed_in": "r²SCAN", "starting_structure": "a calculated one from the Alexandria database"}, "values": {"sites": {"La": {"Vzz_1e21_V_per_m2": 7.86, "asymmetry": 0.27, "isotope": "139La", "quadrupole_coupling_size_MHz": 39.2, "highest_NQR_line_MHz": 8.33}, "Pd": {"Vzz_1e21_V_per_m2": -3.66, "asymmetry": 0.5, "isotope": "105Pd", "quadrupole_coupling_size_MHz": 58.5, "highest_NQR_line_MHz": 16.8}, "Zn1": {"Vzz_1e21_V_per_m2": 1.93, "asymmetry": 0.02, "isotope": "67Zn", "quadrupole_coupling_size_MHz": 5.68, "highest_NQR_line_MHz": 1.7}, "Zn2": {"Vzz_1e21_V_per_m2": 2.39, "asymmetry": 0.08, "isotope": "67Zn", "quadrupole_coupling_size_MHz": 7.04, "highest_NQR_line_MHz": 2.11}, "Al": {"Vzz_1e21_V_per_m2": -1.42, "asymmetry": 0.61, "Vzz_axis": "along c", "isotope": "27Al", "quadrupole_coupling_size_MHz": 5.03, "highest_NQR_line_MHz": 1.42}}}, "ground_state": {"method": "r²SCAN", "program": "our DFT code", "energy_above_hull_meV_per_atom": 57, "magnetic_order": "none"}, "notes_on_the_results": {"notes": ["By Löwdin's projections, Al's p orbital along the axis of Vzz holds 0.94 electrons, and the two across it 0.92 each on average. These counts move charge from anions to cations, so they compare only between sites with like neighbours, and to about 0.03 electron. In our tests an imbalance of under 0.2 electron followed the gradient poorly.", "At La, Pd, Zn1 and Zn2, a coarser mesh of k-points may change the gradient by up to a quarter, or by 0.04 × 10²¹ V/m² where it is small."]}, "run_times": {"this_property": ["Our DFT code, r²SCAN single point with electric field gradients (5 atoms, 4,000 k-points): 15 s on 16 vCPUs (AMD EPYC).", "Our DFT code, r²SCAN single point with electric field gradients (5 atoms, 1,944 k-points): 54 s on 4 vCPUs (AMD EPYC).", "Our DFT code, r²SCAN single point (5 atoms, 864 k-points): 21 s on 4 vCPUs (AMD EPYC).", "Together these used 9.0 vCPU-minutes."]}}